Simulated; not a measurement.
{"conductor": "Cu3Al (space group Pmmn)", "space_group": "Pmmn (59)", "shape": "a free-standing (001) film with both faces ending in Al and Cu that, as cut, lies 0.77 Å above the next layer, of Cu", "atoms_in_the_bare_cut's_repeat": "Al6Cu18", "nominal_thickness_nm_at_r²SCAN's_lattice": 1.34, "series": ["The (001) films of Cu3Al (space group Pmmn) with both faces ending in Al and Cu that, as cut, lies 0.77 Å above the next layer, of Cu"], "about": "The ballistic conductance counts the channels that are open along the current, with the atoms at rest. It's the most that this perfect periodic structure could pass, with ideal contacts, and isn't a resistivity: a real line conducts far less once it's longer than a mean free path, and roughness can scatter its surface's states most.", "method": "Plane-wave PAW DFT in VASP, in r²SCAN, PBEsol and RPBE, at 450 eV, with the datasets Al and Cu, about 15 Å of vacuum and no dipole correction. The structure is r²SCAN's, and in PBEsol and RPBE it's scaled evenly to that method's own bulk volume, without being relaxed again. The self-consistent run, which gives the work function, has a Gaussian smearing of 0.06 eV, and k-points that span 60 Å or more. In its fixed potential we took the bands and their slopes at 99 k-points in r²SCAN. Our own script then continued each level linearly across its cell of that mesh, found the chemical potential at 300 K, and averaged the number of open channels over the electrons' energies. The bulk's values are calculated likewise, along the same direction. The nominal thickness is that of a layer that holds the conductor's atoms at the bulk's mean volume for an atom. The excess energy is at 0 K, over as much of the bulk crystal as its atoms make. 1 fΩ m² is 10⁻¹⁵ Ω m², and one quantum is 77.5 µS.", "structure_found_by": "It's a flat cut through the crystal. It keeps r²SCAN's bulk lattice along its plane, in the shortest repeat. PBEsol relaxed all its atoms, both as cut and from a shaken start with no symmetry. The shaken one ended no lower, to within 8 meV, so r²SCAN then relaxed the other. Longer repeats and other packings weren't searched, so it needn't be the lowest form, and a real film might reconstruct or break up. r²SCAN's relaxation has 0.1 eV of smearing, and k-points that span 40 Å or more. With those it also tried a start with parallel moments and one with mixed signs. No moment of 0.1 μB stayed that lowers the cell by 3 meV, so the final runs start with no spin.", "tests": "Our sums gave free electrons' exact conductance within 1% in one, two and three dimensions, but they can miscount at a node or a small gap, usually upwards, unless the mesh there is very fine. Several metals' bulk conductances are within about 1% of those that a second code, our DFT code, gave by another method, and CoSi's and CuAl2's within 3%. A finer mesh moved most tested bulks' by at most about 1%. In seven films, of Cu, Ru, Mo, NiAl, MoP, CoSi and NbAs, a cutoff of 600 eV, 5 Å more vacuum, denser k-points or a finer mesh for the bands moved r²SCAN's conductance by at most 1.1%, its excess energy by 0.4% and its work function by 0.03 eV (0.7%). ", "lab_check": "The conductance hasn't been checked against measurements. The work functions missed our check, on 24 clean faces of ten elements, in films of 1.5 nm or more, against Derry, Kern and Worth's recommended values (as arXiv:1902.07811 quotes them). On average r²SCAN's were 0.28 eV (5.9%) off, PBEsol's 0.20 eV (4.2%) and RPBE's 0.41 eV (8.7%), mostly too low, where our mark was 5%. Their changes between faces were 38 to 43% off, against a mark of 35%, though about 89% had the right sign.", "results": {"r²SCAN": {"ballistic_conductance_along": {"[100]": {"in_quanta_of_2e2_over_h_per_nm_of_width": 15.0, "per_area_of_the_cross_section_per_fOhm_m2": 0.867, "the_bulk's_per_fOhm_m2": 1.05, "over_the_bulk's": 0.825, "quanta_with_the_chemical_potential_shifted_by_eV": {"-0.2": 14.3, "-0.1": 14.7, "+0.1": 15.5, "+0.2": 15.1}, "conductivity_over_the_bulk's_if_all_states_had_one_lifetime": 0.797}, "[010]": {"in_quanta_of_2e2_over_h_per_nm_of_width": 13.2, "per_area_of_the_cross_section_per_fOhm_m2": 0.76, "the_bulk's_per_fOhm_m2": 0.942, "over_the_bulk's": 0.807, "quanta_with_the_chemical_potential_shifted_by_eV": {"-0.2": 13.2, "-0.1": 12.4, "+0.1": 13.8, "+0.2": 14.0}, "conductivity_over_the_bulk's_if_all_states_had_one_lifetime": 0.721}}, "density_of_states_at_the_chemical_potential_per_eV_and_atom_of_the_conductor": 0.265, "the_bulk's_density_of_states": 0.305, "work_function_eV": 4.47, "excess_energy_eV_per_atom": 0.161, "excess_energy_per_nominal_surface_J_m2": 1.44}, "PBEsol": {"lengths_scaled_by": 0.998, "ballistic_conductance_along": {"[100]": {"in_quanta_of_2e2_over_h_per_nm_of_width": 15.1, "per_area_of_the_cross_section_per_fOhm_m2": 0.875, "the_bulk's_per_fOhm_m2": 1.06, "over_the_bulk's": 0.829, "quanta_with_the_chemical_potential_shifted_by_eV": {"-0.2": 14.4, "-0.1": 14.8, "+0.1": 15.6, "+0.2": 15.3}, "conductivity_over_the_bulk's_if_all_states_had_one_lifetime": 0.798}, "[010]": {"in_quanta_of_2e2_over_h_per_nm_of_width": 13.4, "per_area_of_the_cross_section_per_fOhm_m2": 0.774, "the_bulk's_per_fOhm_m2": 0.96, "over_the_bulk's": 0.806, "quanta_with_the_chemical_potential_shifted_by_eV": {"-0.2": 13.5, "-0.1": 12.6, "+0.1": 14.1, "+0.2": 14.4}, "conductivity_over_the_bulk's_if_all_states_had_one_lifetime": 0.719}}, "density_of_states_at_the_chemical_potential_per_eV_and_atom_of_the_conductor": 0.277, "the_bulk's_density_of_states": 0.322, "work_function_eV": 4.49, "excess_energy_eV_per_atom": 0.168, "excess_energy_per_nominal_surface_J_m2": 1.51}, "RPBE": {"lengths_scaled_by": 1.0232, "ballistic_conductance_along": {"[100]": {"in_quanta_of_2e2_over_h_per_nm_of_width": 14.7, "per_area_of_the_cross_section_per_fOhm_m2": 0.828, "the_bulk's_per_fOhm_m2": 1.01, "over_the_bulk's": 0.817, "quanta_with_the_chemical_potential_shifted_by_eV": {"-0.2": 14.1, "-0.1": 14.3, "+0.1": 15.2, "+0.2": 14.7}, "conductivity_over_the_bulk's_if_all_states_had_one_lifetime": 0.781}, "[010]": {"in_quanta_of_2e2_over_h_per_nm_of_width": 13.0, "per_area_of_the_cross_section_per_fOhm_m2": 0.731, "the_bulk's_per_fOhm_m2": 0.953, "over_the_bulk's": 0.767, "quanta_with_the_chemical_potential_shifted_by_eV": {"-0.2": 13.5, "-0.1": 12.1, "+0.1": 13.8, "+0.2": 14.0}, "conductivity_over_the_bulk's_if_all_states_had_one_lifetime": 0.687}}, "density_of_states_at_the_chemical_potential_per_eV_and_atom_of_the_conductor": 0.281, "the_bulk's_density_of_states": 0.336, "work_function_eV": 4.28, "excess_energy_eV_per_atom": 0.127, "excess_energy_per_nominal_surface_J_m2": 1.08}}, "agreement_on_the_conductance_per_area": {"[100]": {"range_across_methods_as_percent_of_their_mean": 6, "it_is": "below the bulk's in every method"}, "[010]": {"range_across_methods_as_percent_of_their_mean": 6, "it_is": "below the bulk's in every method"}}, "inside_the_film": {"about": "In r²SCAN. The shares of the conductance along [100] weigh each state by its projections on the atoms' spheres, which favour d orbitals.", "layers": 12, "spacings_of_the_top_layers_in_the_bulk_and_here_A": [[0.759, 0.606], [1.469, 1.558], [0.759, 0.705]], "percent_of_the_conductance_by_layer_from_the_top": [["AlCu", 6.5], ["Cu2", 10.1], ["Cu2", 9.5], ["AlCu", 6.6], ["AlCu", 6.9], ["Cu2", 10.3], ["Cu2", 10.3], ["AlCu", 6.9], ["AlCu", 6.6], ["Cu2", 9.5], ["Cu2", 10.1], ["AlCu", 6.5]]}, "structure_in_r²SCAN": {"repeat_A": [[4.1885, 0.0, 0.0], [0.0, 5.1371, 0.0]], "currents'_directions": {"[100]": [1.0, 0.0, 0.0], "[010]": [0.0, 1.0, 0.0]}, "atoms_A": [["Al", 4.188, 5.137, 7.562], ["Cu", 4.188, 2.569, 7.613], ["Cu", 2.094, 3.862, 8.193], ["Cu", 2.094, 6.412, 8.193], ["Cu", 4.188, 3.853, 9.751], ["Cu", 4.188, 6.421, 9.751], ["Cu", 2.094, 5.137, 10.452], ["Al", 2.094, 2.569, 10.461], ["Al", 4.188, 5.137, 11.973], ["Cu", 4.188, 2.569, 11.965], ["Cu", 2.094, 3.86, 12.71], ["Cu", 2.094, 6.415, 12.71], ["Cu", 4.188, 3.846, 14.19], ["Cu", 4.188, 6.428, 14.19], ["Cu", 2.094, 5.137, 14.935], ["Al", 2.094, 2.569, 14.927], ["Al", 4.188, 5.137, 16.439], ["Cu", 4.188, 2.569, 16.448], ["Cu", 2.094, 3.853, 17.149], ["Cu", 2.094, 6.422, 17.149], ["Cu", 4.188, 3.843, 18.707], ["Cu", 4.188, 6.431, 18.707], ["Cu", 2.094, 5.137, 19.287], ["Al", 2.094, 2.569, 19.338]]}, "run_times": ["r²SCAN relaxation of a bulk crystal, in VASP, 2 runs (8 atoms): 101 to 342 s each on 16 vCPUs (AMD EPYC, Intel Xeon).", "r²SCAN bands of a bulk crystal, in VASP (8 atoms): 1,508 s on 32 vCPUs (AMD EPYC).", "PBEsol relaxation of a bulk crystal, in VASP, 2 runs (8 atoms): 50 to 283 s each on 16 vCPUs (AMD EPYC).", "PBEsol bands of a bulk crystal, in VASP (8 atoms): 558 s on 32 vCPUs (AMD EPYC).", "RPBE relaxation of a bulk crystal, in VASP, 2 runs (8 atoms): 68 to 241 s each on 16 vCPUs (AMD EPYC).", "RPBE bands of a bulk crystal, in VASP (8 atoms): 674 s on 32 vCPUs (AMD EPYC).", "PBEsol relaxation of a film, in VASP, 2 runs (24 atoms): 383 to 722 s each on 32 vCPUs (AMD EPYC).", "r²SCAN relaxation of a film, in VASP (24 atoms): 1,435 s on 32 vCPUs (Intel Xeon).", "r²SCAN single point of a film, in VASP, 2 runs (24 atoms): 682 to 822 s each on 32 vCPUs (AMD EPYC, Intel Xeon).", "r²SCAN bands of a film, in VASP (24 atoms): 3,338 s on 32 vCPUs (AMD EPYC).", "r²SCAN single point of a bulk crystal, in VASP (8 atoms): 736 s on 16 vCPUs (AMD EPYC).", "PBEsol bands of a film, in VASP (24 atoms): 914 s on 32 vCPUs (AMD EPYC).", "PBEsol single point of a bulk crystal, in VASP (8 atoms): 181 s on 16 vCPUs (Intel Xeon).", "RPBE bands of a film, in VASP (24 atoms): 1,125 s on 32 vCPUs (AMD EPYC).", "RPBE single point of a bulk crystal, in VASP (8 atoms): 249 s on 16 vCPUs (AMD EPYC)."]}